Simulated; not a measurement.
{"formula": "C6H8N2OS", "space_group": "P2_1/c", "property": "refractive index and optical absorption", "method": {"name": "r²SCAN+rVV10 by independent particles, moved to HSE06's gap, without excitons, local fields, phonons or spin–orbit coupling", "program": "dft", "known_error": "In our tests on three crystals of molecules or rare-gas atoms the refractive index was 6 to 9% too high, partly because their relaxed cells are denser than the measured ones."}, "notes": ["Local fields, which are strong in a molecule or a molecular ion, would lower the index most along its bonds, and can halve the birefringence, though they hardly changed a carbonate's.", "The onsets rest on HSE06's gap, which is too narrow in such crystals, and leave out excitons, which lower a real edge and so take back much of that error, or reverse it. In our two tests, that gap lay 0.3 and 0.4 eV above the measured edge of absorption.", "The remaining notes are on the crystal's structure and ground state.", "In a crystal of molecules, the gap in r²SCAN+rVV10 was typically 35 to 45% narrower than by G₀W₀ in our tests."], "structure": {"cell": {"a": 9.217, "b": 6.3, "c": 13.041, "beta": 109.26}, "sites": [["C", "4e", 0.0704, 0.0186, 0.1906], ["C", "4e", 0.1849, 0.1565, 0.225], ["C", "4e", 0.2048, 0.0234, 0.4776], ["C", "4e", 0.2282, 0.6752, 0.0455], ["C", "4e", 0.3044, 0.1604, 0.335], ["C", "4e", 0.3627, 0.699, 0.9243], ["H", "4e", -0.0111, 0.027, 0.109], ["H", "4e", 0.0534, 0.6094, 0.7412], ["H", "4e", 0.118, 0.7502, 0.0368], ["H", "4e", 0.1974, 0.2807, 0.1708], ["H", "4e", 0.2849, 0.6385, 0.1317], ["H", "4e", 0.3006, 0.1877, 0.8747], ["H", "4e", 0.3782, 0.5611, 0.5361], ["H", "4e", 0.4189, 0.1456, 0.3278], ["O", "4e", 0.1297, 0.1795, 0.4807], ["N", "4e", 0.2886, 0.5045, 0.9079], ["N", "4e", 0.325, 0.6986, 0.5016], ["S", "4e", 0.4788, 0.7166, 0.3579]], "relaxed_in": "r²SCAN+rVV10", "starting_structure": "a measured one from the Crystallography Open Database"}, "values": {"refractive_index_at_long_wavelengths": 1.75, "electronic_permittivity": 3.06, "refractive_index_at_589_nm": 1.79, "refractive_index_at_589_nm_by_polarisation": {"at 51° from c": 1.66, "along b": 1.77, "at 32° from a": 1.92}, "birefringence_at_long_wavelengths": 0.224, "birefringence_at_589_nm": 0.26, "abbe_number": 25, "onset_of_direct_absorption_at_1_per_μm_eV": 4.51, "onset_above_band_gap_eV": 0.1, "onset_of_direct_absorption_at_10_per_μm_eV": 4.6, "direct_absorption_at_589_nm_per_μm": 0, "efficiency_of_an_ideal_solar_cell_0.5_μm_thick_by_direct_absorption_percent": 0.0}, "ground_state": {"method": "r²SCAN+rVV10", "program": "dft", "energy_above_hull_meV_per_atom": 204, "magnetic_order": "none"}, "notes_on_the_results": {"notes": ["Every transition is moved up by 0.90 eV, which makes the least direct gap 4.41 eV, as in HSE06. That is also its band gap.", "The transition across r²SCAN+rVV10's least direct gap, at Γ, is forbidden or nearly so: its Kane energy 2|p|²/m is under 0.01 eV. The first transition at that point whose mean Kane energy is 1 eV or more lies 0.17 eV higher.", "Some polarisation reaches 1 per μm at 4.49 eV, and at 4.65 eV all of them do, a spread of 0.16 eV. The first polarisation lies at 27° from c and the last at 50° from a, 87° apart.", "Up to 11 eV, the mean ε₂, smoothed by 0.1 eV, has 6 peaks, of which the lowest in energy and the most prominent are 2.9 at 4.9 eV, 2.3 at 5.8 eV, 2.0 at 7.4 eV and 2.4 at 10.4 eV."]}, "run_times": {"this_property": ["HSE06 single point with band energies (72 atoms, 9 k-points, bands at 7 k-points): 52 s on 16 vCPUs (Intel Xeon).", "r²SCAN+rVV10 single point with independent-particle optics (72 atoms, 36 k-points, 18-point k-mesh for the optics, 281 bands, k·p interpolation between the k-points): 63 s on 16 vCPUs (Intel Xeon).", "r²SCAN+rVV10 single point with independent-particle optics (72 atoms, 36 k-points, 1 k-point for the optics, 109 empty bands): 39 s on 16 vCPUs (Intel Xeon).", "Together these used 41 vCPU-minutes."]}}